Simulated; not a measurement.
{"formula": "TaSbO4", "space_group": "Pnna", "property": "surface energy and band edges", "of": {"face": "(1 1 0)", "termination": "O, with O at 0.51 Å, O at 0.82 Å, Ta at 1.39 Å and O at 1.64 Å beneath it as cut"}, "method": {"name": "r²SCAN on a slab, with HSE06 for the band edges that are marked so", "program": "dft", "known_error": "In our tests on ten faces, ionisation energies were on average 0.4 eV off in HSE06 and 0.8 in r²SCAN, and up to 1.1 and 1.7 too low (MgO), and seven faces' affinities 0.3 and 0.4 eV off on average, and up to 0.9 and 1.2; the surface energy is untested."}, "notes": ["The band edges are the crystal's own, and leave out the face's states in the gap.", "The cut isn't flat, but goes round some atoms.", "The cut breaks 6.1 Sb–O (2.02 to 2.23 Å) and 6.1 Ta–O (2.04 Å) bonds per nm², besides 3.1 Sb–O (2.84 Å) contacts, for the two new faces together.", "The slab is bare and stoichiometric. A learned potential (PET-OMat) chose its cut and starting positions, from which r²SCAN relaxed it, with its middle held. A reconstruction may have been missed.", "The values leave out spin–orbit coupling.", "The remaining notes are on the crystal's structure and ground state.", "In a wide-gap oxide of Ti, V, Nb, Ta, Mo or W, the gap in r²SCAN is typically 0 to 15% below the measured edge of absorption, by our tests."], "caution": "Some of these results are doubtful; see the notes after them.", "values": {"surface_energy_J_per_m2": 0.82, "ionisation_energy_eV": 7.03, "electron_affinity_eV": 3.6, "ionisation_energy_hse06_eV": 7.52, "electron_affinity_hse06_eV": 3.34, "gap_at_face_eV": 3.22, "empty_surface_states_below_conduction_bottom_eV": 0.2, "tensile_surface_stress_averaged_over_directions_N_per_m": -0.7, "outer_atoms_move_out_from_slab_middle_A": {"O": -0.01}}, "structure": {"cell": {"a": 5.56, "b": 11.887, "c": 4.97}, "sites": [["Ta", "4d", 0.1236, 0.25, 0.25], ["Sb", "4c", 0.25, 0, 0.6958], ["O", "8e", 0.0808, 0.0948, 0.4165], ["O", "8e", 0.1513, 0.6991, 0.5075]], "relaxed_in": "r²SCAN", "starting_structure": "a calculated one from the Materials Project", "slab": {"atoms": 96, "thickness_A": 20.1, "surface_cell": {"a": 4.97, "b": 13.12, "gamma": 90.0}}}, "ground_state": {"method": "r²SCAN", "program": "dft", "energy_above_hull_meV_per_atom": 0, "magnetic_order": "none"}, "notes_on_the_results": {"notes": ["Relaxing forms new Sb–O bonds of 1.93 Å in place of severed ones.", "It moves Sb atoms by up to 1.4 Å, so the values are of a face that has rearranged, and may no longer end as it was cut."]}, "run_times": {"this_property": ["The learned potential PET-OMat, first guess at the structure, which DFT may not use (24 atoms): 10 s on 4 vCPUs (Intel Xeon).", "The learned potential PET-OMat, screening and relaxations of candidate slabs, 3 runs (at most 128 atoms): from 2.6 min (1 face) to 12 min (13 faces) on 16 vCPUs (AMD EPYC), summing to 17 min.", "r²SCAN relaxation in a fixed cell (24 atoms, 12 k-points, cell with vacuum, 7 steps): 18 s on 4 vCPUs (AMD EPYC).", "r²SCAN single point, 2 runs (24 atoms): 9 s (60 k-points) and 13 s (20 k-points, cell with vacuum) on 4 vCPUs (AMD EPYC).", "r²SCAN relaxation in a fixed cell, 5 runs (cell with vacuum): from 23 s (48 atoms, 12 k-points, 6 steps) to 2.6 min (120 atoms, 6 k-points, 10 steps) on 16 vCPUs (AMD EPYC), summing to 7.0 min.", "r²SCAN single point, 6 runs (cell with vacuum): from 15 s (72 atoms, 3 k-points) to 58 s (120 atoms, 8 k-points) on 16 vCPUs (AMD EPYC), summing to 3.6 min.", "r²SCAN single point, 3 runs (24 atoms): from 12 s (9 k-points, cell with vacuum) to 16 s (40 k-points) on 4 vCPUs (AMD EPYC), summing to 44 s.", "r²SCAN single point with band energies, 3 runs (cell with vacuum): from 40 s (48 atoms, 20 k-points, bands at 38 k-points) to 2.7 min (120 atoms, 8 k-points, bands at 18 k-points) on 16 vCPUs (AMD EPYC), summing to 4.9 min.", "r²SCAN single point with band energies, 2 runs (24 atoms, bands at 1 k-point): 9 s (18 k-points) and 10 s (30 k-points) on 4 vCPUs (AMD EPYC).", "HSE06 single point with band energies (24 atoms, 18 k-points, bands at 3 k-points): 20 s on 16 vCPUs (AMD EPYC).", "HSE06 single point, 2 runs (cell with vacuum): 34 s (24 atoms, 9 k-points) and 83 s (72 atoms, 3 k-points) on 16 vCPUs.", "Together these used 9.5 vCPU-hours.", "These runs were for 3 cuts of its faces together."]}}